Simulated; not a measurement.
{"formula": "Pb2MgWO6", "space_group": "Fm-3m", "property": "electric field gradients and quadrupole couplings", "method": {"name": "r²SCAN", "program": "dft", "known_error": "In our tests on 74 crystals, 83 quadrupole couplings of various elements lay typically 10% from the measured ones, and within 25% four times in five, though small ones can be far off."}, "notes": ["The gradients are for atoms at rest. Vzz is the tensor's principal value of largest size. A coupling is the size of eQVzz/h, for the isotope's tabulated quadrupole moment Q (Stone, IAEA, INDC(NDS)-0833, 2021).", "Spin–orbit coupling is left out, which can move the gradients at and beside Pb and W. In our tests it moved some heavy elements' by next to nothing, and Bi's in Bi₂Se₃ by over half.", "The remaining notes are on the crystal's structure and ground state.", "A real form can lie above another if it is made at high pressure or temperature. DFT can also misrank two forms, as r²SCAN puts rutile above anatase, and hcp Co above bcc.", "The gap in r²SCAN is typically 20 to 30% too narrow, by our tests."], "structure": {"cell": {"a": 7.971}, "sites": [["Pb", "8c", 0.25, 0.25, 0.25], ["Mg", "4a", 0, 0, 0], ["W", "4b", 0.5, 0.5, 0.5], ["O", "24e", 0.2591, 0, 0]], "relaxed_in": "r²SCAN", "starting_structure": "a calculated one from the Materials Project"}, "values": {"sites": {"Pb": {"Vzz_1e21_V_per_m2": 0.0}, "Mg": {"Vzz_1e21_V_per_m2": 0.0}, "W": {"Vzz_1e21_V_per_m2": 0.0}, "O": {"Vzz_1e21_V_per_m2": -0.5, "asymmetry": 0.0, "Vzz_axis": "along ⟨100⟩ (along its bonds to Mg and W)", "isotope": "17O", "quadrupole_coupling_size_MHz": 0.311, "highest_NQR_line_MHz": 0.093}}}, "ground_state": {"method": "r²SCAN", "program": "dft", "energy_above_hull_meV_per_atom": 16, "magnetic_order": "none"}, "notes_on_the_results": {"notes": ["Among the atoms of O, Vzz lies along 3 different directions.", "By Löwdin's projections, O's p orbital along the axis of Vzz holds 1.70 electrons, and the two across it 1.67 each on average. These counts move charge from anions to cations, so they compare only between sites with like neighbours, and to about 0.03 electron. In our tests an imbalance of under 0.2 electron followed the gradient poorly.", "The remaining notes are on the crystal's structure and ground state.", "The crystal lies 16 meV per atom above another structure of this formula, a measured one (COD 1001662) in space group Pnma."]}, "run_times": {"this_property": ["r²SCAN single point with electric field gradients (10 atoms, 7×7×7 k-mesh): 5 s on 4 vCPUs (AMD EPYC).", "r²SCAN single point (10 atoms, 7×7×7 k-mesh): 7 s on 4 vCPUs (AMD EPYC).", "Together these used 48 vCPU-seconds."]}}